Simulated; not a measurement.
{"formula": "Cs2Ag2PbF6", "space_group": "C2/m", "property": "effective masses", "method": {"name": "r²SCAN without spin–orbit coupling or phonons, as the bare bands' conductivity masses, averaged over each edge's carriers at 300 K", "program": "The DFT code and BoltzTraP2 26.3.1", "known_error": "We have no test on bands as narrow as its holes', whose masses depend strongly on the functional, and whose real carriers often hop as small polarons, while in our tests the electrons' masses of 12 semiconductors were 8% off HSE06's."}, "notes": ["A carrier's mass is the harmonic mean over directions.", "The distance to the next band is the least at one k-point, among the states within 0.1 eV of the edge.", "Spin–orbit coupling on its heavy atoms can change the masses markedly.", "Coordinates of k are in the reciprocal axes of the conventional cell.", "The remaining notes are on the crystal's structure and ground state.", "r²SCAN puts Cu's and Ag's filled d levels too high, so such a compound's gap is typically 1 to 2 eV too narrow, and can close.", "With spin–orbit coupling a gap in r²SCAN is usually too narrow, so it needn't be nearer the real one than the gap without."], "values": {"electron_mass_mₑ": 1.1, "electron_masses_by_direction_mₑ": {"at 9° from the normal to the bc plane": 0.91, "at 9° from c": 1.1, "along b": 1.3}, "electron_density_of_states_mass_mₑ": 1.9, "effective_density_of_conduction_states_at_300_K_per_cm3": 6.5e+19, "conduction_bottom_at": "zone-boundary point k = (0.5, 0.5, 0)", "distance_to_the_next_conduction_band_eV": 1.42, "hole_mass_mₑ": 3.3, "hole_masses_by_direction_mₑ": {"at 12° from the normal to the ab plane": 2.2, "along b": 3.1, "at 12° from a": 7.9}, "hole_density_of_states_mass_mₑ": 7.3, "effective_density_of_valence_states_at_300_K_per_cm3": 4.9e+20, "valence_top_at": "near k = (0.11, 0.38, −0.52)", "distance_to_the_next_valence_band_eV": 0.26}, "structure": {"cell": {"a": 12.384, "b": 6.399, "c": 6.635, "beta": 117.23}, "sites": [["Cs", "4i", 0.2317, 0, 0.6801], ["Ag", "4i", 0.4162, 0, 0.2736], ["Pb", "2a", 0, 0, 0], ["F", "4i", 0.2195, 0, 0.1306], ["F", "8j", 0.0544, 0.2559, 0.3033]], "relaxed_in": "r²SCAN", "starting_structure": "a calculated one from the Alexandria database"}, "ground_state": {"method": "r²SCAN", "program": "dft", "energy_above_hull_meV_per_atom": 69, "magnetic_order": "none"}, "run_times": {"this_property": ["r²SCAN single point with band energies, 2 runs (11 atoms, 48 k-points): 17 s (bands at 1 k-point) and 36 s (bands at 72 k-points) on 4 vCPUs (Intel Xeon).", "r²SCAN single point with band energies, 4 runs (11 atoms, 48 k-points): from 10 s to 26 s (both of those: bands at 320 k-points) on 16 vCPUs, summing to 67 s.", "BoltzTraP2, band interpolation and Boltzmann transport (11 atoms, 4 bands, 574 irreducible k-points): 8 s on 4 vCPUs (Intel Xeon).", "Together these used 22 vCPU-minutes."]}}